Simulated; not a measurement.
{"formula": "La2MgNi3Sn4", "space_group": "P-4m2", "property": "plasma frequency and Fermi velocity", "method": {"name": "r²SCAN", "program": "The DFT code and BoltzTraP2 26.3.1", "known_error": "In our tests on 28 metals, its plasma frequencies missed the measured ones by 13% in the median and were mostly too high, most of all in the magnets Fe and FeSn, at 1.7 and 2.6 times the measured."}, "notes": ["BoltzTraP2 interpolated the bands from 252 irreducible k-points. The sums over the Fermi surface are at 300 K, without spin–orbit coupling. The plasma frequency is Drude's, unscreened. All electrons are taken to have one mean free path λ, which isn't calculated. Correlations that make electrons heavier are left out."], "values": {"plasma_frequency_eV": 4.08, "rms_fermi_velocity_1e5_m_per_s": 5.46, "resistivity_times_mean_free_path_1e-16_ohm_m2": 16.6, "lowest_plasma_frequency_eV": 3.11, "highest_plasma_frequency_eV": 4.49, "resistivity_times_mean_free_path_along_best_axis_1e-16_ohm_m2": 13.7, "resistivity_times_mean_free_path_along_worst_axis_1e-16_ohm_m2": 28.4}, "structure": {"cell": {"a": 4.462, "c": 10.828}, "sites": [["La", "2g", 0, 0.5, 0.2584], ["Mg", "1a", 0, 0, 0], ["Ni", "1b", 0.5, 0.5, 0], ["Ni", "2g", 0, 0.5, 0.6188], ["Sn", "1c", 0.5, 0.5, 0.5], ["Sn", "1d", 0, 0, 0.5], ["Sn", "2g", 0, 0.5, 0.8528]], "relaxed_in": "r²SCAN", "starting_structure": "a calculated one from the Alexandria database"}, "ground_state": {"method": "r²SCAN", "program": "dft", "energy_above_hull_meV_per_atom": 38, "magnetic_order": "none"}, "notes_on_the_results": {"notes": ["The plasma frequency is 4.49 eV in the ab plane and 3.11 along c, with a root mean square of 4.08. On their own k-mesh, these sums have 0.46 states per eV and atom at the Fermi level.", "The resistivity times λ is 13.7 × 10⁻¹⁶ Ω m² in the ab plane and 28.4 along c, with a harmonic mean of 16.6."]}, "run_times": {"this_property": ["r²SCAN single point with band energies (10 atoms, 196 k-points, bands at 50 k-points): 30 s on 4 vCPUs (AMD EPYC).", "r²SCAN single point with band energies, 4 runs (10 atoms, 196 k-points): from 11 s (bands at 105 k-points) to 30 s (bands at 320 k-points) on 16 vCPUs (AMD EPYC), summing to 91 s.", "BoltzTraP2, band interpolation and Boltzmann transport, 3 runs (10 atoms): from 3 s (6 bands, 252 irreducible k-points) to 5 s (6 bands, 105 irreducible k-points) on 4 vCPUs (Intel Xeon), summing to 12 s.", "Together these used 27 vCPU-minutes."]}}